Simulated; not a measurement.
{"formula": "Ca4MnF10", "space_group": "R-3m", "property": "dielectric response", "method": {"name": "r²SCAN+U (U = 1.7 eV on Mn) finite displacements for the vibrations and the Born charges, by forces and Berry phases, and HSE06 perturbation theory for the electronic permittivity, at 0 K, in its magnetic order and averaged over that order's domains", "program": "dft", "known_error": "In our tests of this method on magnetic insulators in which HSE06 gave a value, most of them with a U, the electronic permittivity was typically 5% from the measured one (12 crystals, whose mean errors reached 10%), and the static one typically 7% (15, many measured at room temperature, whose mean errors reached 21%)."}, "notes": ["Perturbation theory here doesn't take r²SCAN with spin, so the electronic permittivity is HSE06's, on the same structure.", "The indices and the reflectance, at normal incidence, hold well below the gap and above the vibrations, and the polarisability is by Clausius and Mossotti's relation. A single permittivity is a mean over directions, and the single index and the reflectance follow from the mean electronic permittivity. The principal indices are listed lowest first, and the birefringence is their spread.", "Tensors have x along a and y in the plane of a and b, and a Born tensor is that of the atom at its site's listed position, with a row for each direction of the field. An element's sites are numbered in the structure's order.", "The listed frequencies are harmonic, at Γ and transverse, with each degenerate set given once. Stability away from Γ wasn't calculated.", "The remaining notes are on the crystal's structure and ground state.", "In our tests on five chlorides and bromides, the gap in r²SCAN with a U was up to 1.5 eV too narrow. We have tested no fluoride, whose gap may be several eV too narrow.", "r²SCAN+U can choose the wrong magnetic order, or give one to a crystal that really has none."], "values": {"static_permittivity": 8.7, "electronic_permittivity": 2.18, "ionic_permittivity": 6.52, "refractive_index": 1.47, "principal_refractive_indices": [1.474, 1.475, 1.475], "birefringence": 0.002, "reflectance_below_the_gap": 0.037, "electronic_polarisability_Å3_per_formula_unit": 13.1, "static_permittivity_tensor": [[9.34, 0, 0], [0, 9.34, 0], [0, 0, 7.42]], "electronic_permittivity_tensor": [[2.18, 0, 0], [0, 2.18, 0], [0, 0, 2.17]], "born_charges_e": [{"site": "Ca1", "mean": 2.37, "tensor": [[2.35, 0, 0], [0, 2.35, 0], [0, 0, 2.4]]}, {"site": "Ca2", "mean": 2.35, "tensor": [[2.34, 0, 0], [0, 2.34, 0], [0, 0, 2.38]]}, {"site": "Mn", "mean": 2.38, "tensor": [[2.43, 0, 0], [0, 2.43, 0], [0, 0, 2.27]]}, {"site": "F1", "mean": -1.17, "tensor": [[-1.14, 0, 0], [0, -1.14, 0], [0, 0, -1.23]]}, {"site": "F2", "mean": -1.18, "tensor": [[-1.18, 0, 0], [0, -1.18, 0], [0, 0, -1.2]]}, {"site": "F3", "mean": -1.18, "tensor": [[-1.17, 0, 0], [0, -1.17, 0], [0, 0, -1.19]]}, {"site": "F4", "mean": -1.19, "tensor": [[-1.23, 0, 0], [0, -1.23, 0], [0, 0, -1.09]]}, {"site": "F5", "mean": -1.18, "tensor": [[-1.18, 0, 0], [0, -1.18, 0], [0, 0, -1.2]]}], "infrared_active_frequencies_cm-1": [75, 116, 131, 181, 241, 263, 273, 280, 303, 316, 323, 324, 372, 447], "permittivity_that_each_adds": [0.24, 0.73, 0.01, 1.52, 0.35, 1.38, 2.0, 0.2, 0.08, 0.01, 0.01, 0.0, 0.0, 0.0], "other_optical_frequencies_cm-1": [83, 138, 138, 239, 267, 276, 299, 318, 319, 324, 330, 331, 394, 456], "highest_polar_longitudinal_frequency_cm-1": 480}, "structure": {"cell": {"a": 3.817, "c": 46.475}, "sites": [["Ca", "6c", 0, 0, 0.2007], ["Ca", "6c", 0, 0, 0.3978], ["Mn", "3a", 0, 0, 0], ["F", "6c", 0, 0, 0.0472], ["F", "6c", 0, 0, 0.1498], ["F", "6c", 0, 0, 0.2517], ["F", "6c", 0, 0, 0.3479], ["F", "6c", 0, 0, 0.4488]], "relaxed_in": "r²SCAN+U (U = 1.7 eV on Mn)", "starting_structure": "a calculated one from the Alexandria database"}, "ground_state": {"method": "r²SCAN+U", "program": "dft", "energy_above_hull_meV_per_atom": 11, "magnetic_order": "antiferromagnetic"}, "notes_on_the_results": {"notes": ["Of the 6.52 that the ions add to the mean permittivity, 2.00 comes from the vibration at 273 cm⁻¹ (kinetic energy 54% F and 46% Ca), 1.52 from that at 181 cm⁻¹ (78% F and 17% Ca) and 1.38 from that at 263 cm⁻¹ (51% F and 49% Ca). The lowest vibration that adds 0.1 or more is at 75 cm⁻¹ (46% Mn, 29% F and 25% Ca), and adds 0.24. The polar vibrations' mean frequency, weighted by what each adds and taken over inverse squares, is 181 cm⁻¹.", "The lowest optical vibration's kinetic energy is 46% Mn, 29% F and 25% Ca, and the highest one's 53% F and 47% Ca.", "The structure's symmetry forbids piezoelectricity.", "For comparison, the crystal was relaxed again and calculated wholly in PBEsol, with a U of 3.9 eV on Mn. Its volume there is 0.7% smaller. Its gap on the k-mesh is then 5.09 eV. That gives a mean electronic permittivity of 2.39 and a static one of 9.50, with the lowest vibration at 74 cm⁻¹. That relaxation, and any run in PBEsol with phonons or Berry phases, count in this record's times, but not in its values."]}, "run_times": {"this_property": ["r²SCAN+U finite-difference Γ-point phonons with their ground state (30 atoms, 36 k-points, spin-polarised): 6.5 min on 16 vCPUs (AMD EPYC).", "r²SCAN+U single point with Berry-phase polarisation, 31 runs (30 atoms, 144 k-points, spin-polarised): 31 s to 3.7 min each on 16 vCPUs, summing to 47 min.", "HSE06 single point (30 atoms, 15 k-points, spin-polarised): 47 s on 16 vCPUs (Intel Xeon).", "HSE06 DFPT permittivity and Born charges with their ground state (30 atoms, 15 k-points, further k-points of its own for the field's response, spin-polarised): 5.0 min on 32 vCPUs (AMD EPYC).", "PBEsol+U single point (30 atoms, 36 k-points, spin-polarised): 19 s on 4 vCPUs (AMD EPYC).", "PBEsol+U single point (30 atoms, 100 k-points, spin-polarised): 14 s on 16 vCPUs (AMD EPYC).", "PBEsol+U relaxation (30 atoms, 36 k-points, spin-polarised, 5 steps): 14 s on 16 vCPUs (AMD EPYC).", "PBEsol+U single point with band energies, 2 runs (30 atoms, 100 k-points, spin-polarised): 26 s (bands at 37 k-points) and 33 s (bands at 71 k-points) on 16 vCPUs (AMD EPYC).", "PBEsol+U DFPT Γ-point phonons, permittivity and Born charges with their ground state (30 atoms, 36 k-points, further k-points of its own for the field's response, spin-polarised): 2.8 min on 16 vCPUs (Intel Xeon).", "Together these used 18 vCPU-hours."]}}